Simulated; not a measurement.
{"formula": "Co2NiPt3", "space_group": "Cmmm", "property": "Bader charges", "method": {"name": "r²SCAN, with Bader's analysis of the density", "program": "our DFT code", "known_error": "In our tests on over 100 crystals, our DFT code's and VASP's mean charges of an element differed by 0.01 e in the median, and by about 0.3 e at most, in perchlorates, where our DFT code's match a calculation with all the electrons."}, "notes": ["Sites are numbered by element in the order of the structure's list, and are given only where an element's atoms differ by 0.05 e or more.", "A Bader charge is not an oxidation state: in a salt it's usually smaller, and in an alloy it also counts how the atoms share the space.", "Our own script averages the atoms' charges, and gives any maximum of the density on a bond between two like atoms of a non-metal or metalloid to those atoms.", "Electrons between the atoms, as in an electride, count as an atom's unless the density has a maximum there.", "The values leave out spin–orbit coupling.", "The remaining notes are on the crystal's structure and ground state.", "r²SCAN puts the magnetic metals Cr, Fe and Co too low in energy beside many of their compounds, so one that has been made can seem unstable, most of all where that element is among its competing phases.", "r²SCAN can give a metal moments that are too large, or that the real one lacks, and can choose the wrong order."], "values": {"mean_charges_e": {"Co": 0.6, "Ni": 0.38, "Pt": -0.53}, "charges_of_unlike_sites_e": {"Co1": 0.59, "Co2": 0.64, "Co3": 0.59}, "mean_basin_volumes_Å3": {"Co": 9.9, "Ni": 10.1, "Pt": 16.6}}, "structure": {"cell": {"a": 3.806, "b": 11.413, "c": 7.337}, "sites": [["Co", "2a", 0, 0, 0], ["Co", "2d", 0, 0, 0.5], ["Co", "4i", 0, 0.3336, 0], ["Ni", "4j", 0, 0.3349, 0.5], ["Pt", "4l", 0, 0.5, 0.2499], ["Pt", "8n", 0, 0.167, 0.251]], "relaxed_in": "r²SCAN", "starting_structure": "a calculated one from the Alexandria database"}, "ground_state": {"method": "r²SCAN", "program": "our DFT code", "energy_above_hull_meV_per_atom": 1, "magnetic_order": "ferromagnetic"}, "run_times": {"this_property": ["Our DFT code, r²SCAN single point with Bader charges (12 atoms, 540 k-points, spin-polarised): 1.9 min on 16 vCPUs (Intel Xeon)."]}}